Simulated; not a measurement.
{"series": "The intrinsic stacking fault on (1 1 1) in zinc-blende ZnTe, by normal strain", "what_changes": "the normal strain", "about": "These values are gathered from the members' own records, and the series may have further members that aren't given here. A pair of members is compared in the methods that have both. The methods disagree on it if two put it in opposite orders, each by more than any stated margin, and it's otherwise too close to tell if one is within that margin. Signs are counted likewise. A percentage is null where the mean size is within the margin. Agreement between methods doesn't show that they're right.", "quantities": [{"quantity": "the fault's energy, in mJ/m²", "methods_and_checks": [{"for": ["−3% of normal strain", "+3% of normal strain"], "about": "r²SCAN relaxed a member in the DFT code, with plane waves and PAW, and any other functional is a single point on that structure, scaled to its own volume but for HSE06 and TASK. The strain lies along the normal, with the plane's lattice held. Every functional's energy is at r²SCAN's constant normal stress, and counts the work done against that, which is most of the strain's effect, so their agreement on it says little. Against measured intrinsic, I2 and single Shockley faults in 20 semiconductors, the median error was 10% (6 mJ/m²) in r²SCAN, 11% in HSE06, 18% in PBEsol and 29% in LDA. r²SCAN missed by a factor of 1.7 to 4.6 in ZnO, where it was low, and in GaN, InN, BeO, ZnS and ZnSe, where it was high. Other stackings' energies weren't checked. The effect of strain or of carriers hasn't been checked against measurements."}, {"for": ["none"], "about": "r²SCAN relaxed a member in the DFT code, with plane waves and PAW, and any other functional is a single point on that structure, scaled to its own volume but for HSE06 and TASK. Against measured intrinsic, I2 and single Shockley faults in 20 semiconductors, the median error was 10% (6 mJ/m²) in r²SCAN, 11% in HSE06, 18% in PBEsol and 29% in LDA. r²SCAN missed by a factor of 1.7 to 4.6 in ZnO, where it was low, and in GaN, InN, BeO, ZnS and ZnSe, where it was high. Other stackings' energies weren't checked."}], "members": [{"member": "−3% of normal strain", "r2SCAN": 34.4, "HSE06": 26.8, "PBEsol": 32.5, "LDA": 35.2}, {"member": "none", "r2SCAN": 22.8, "HSE06": 17.9, "PBEsol": 22.0, "LDA": 24.3}, {"member": "+3% of normal strain", "r2SCAN": 15.4, "HSE06": 12.4, "PBEsol": 15.6, "LDA": 17.6}], "agreement": {"margin": 2.0, "all methods": {"on_each_member's_sign": {"agree": 3, "disagree": 0}, "on_each_pair's_order": {"agree": 3, "disagree": 0}}, "HSE06 against r2SCAN": {"on_each_member's_sign": {"agree": 3, "disagree": 0}, "on_each_pair's_order": {"agree": 3, "disagree": 0}, "mean_difference": -5.17, "mean_absolute_difference_as_percent_of_the_mean_size": 21.3, "mean_absolute_difference_in_changes_between_members_as_percent_of_their_mean_size": 24.2}, "PBEsol against r2SCAN": {"on_each_member's_sign": {"agree": 3, "disagree": 0}, "on_each_pair's_order": {"agree": 3, "disagree": 0}, "mean_difference": -0.833, "mean_absolute_difference_as_percent_of_the_mean_size": 4.0, "mean_absolute_difference_in_changes_between_members_as_percent_of_their_mean_size": 11.1}, "LDA against r2SCAN": {"on_each_member's_sign": {"agree": 3, "disagree": 0}, "on_each_pair's_order": {"agree": 3, "disagree": 0}, "mean_difference": 1.5, "mean_absolute_difference_as_percent_of_the_mean_size": 6.2, "mean_absolute_difference_in_changes_between_members_as_percent_of_their_mean_size": 7.4}}}, {"quantity": "the narrowing of the gap in the repeated cell, in eV", "methods_and_checks": [{"for": ["−3% of normal strain", "+3% of normal strain"], "about": "Repeating the fault confines an edge that it doesn't bind, which lessens a narrowing or makes it negative. A lone fault has no such part. r²SCAN relaxed a member in the DFT code, with plane waves and PAW, and any other functional is a single point on that structure, scaled to its own volume but for HSE06 and TASK. Against 12 measured falls of an exciton's energy at stacking faults, HSE06's narrowing had a median error of 23% (0.03 eV). It was within 15% for six of seven faults in 4H-SiC and 78% too large for the (4,1) fault, and 31 to 52% too small in GaN, ZnO and GaAs. Other boundaries' levels weren't checked. Cells half as long again moved five narrowings by 0.02 eV (14%) on average, and more than doubled 3C-SiC's, which is polar. The effect of strain or of carriers hasn't been checked against measurements."}, {"for": ["none"], "about": "Repeating the fault confines an edge that it doesn't bind, which lessens a narrowing or makes it negative. A lone fault has no such part. r²SCAN relaxed a member in the DFT code, with plane waves and PAW, and any other functional is a single point on that structure, scaled to its own volume but for HSE06 and TASK. Against 12 measured falls of an exciton's energy at stacking faults, HSE06's narrowing had a median error of 23% (0.03 eV). It was within 15% for six of seven faults in 4H-SiC and 78% too large for the (4,1) fault, and 31 to 52% too small in GaN, ZnO and GaAs. Other boundaries' levels weren't checked. Cells half as long again moved five narrowings by 0.02 eV (14%) on average, and more than doubled 3C-SiC's, which is polar."}], "members": [{"member": "−3% of normal strain", "HSE06": 0.0, "r2SCAN": 0.023, "TASK": 0.091}, {"member": "none", "HSE06": 0.0, "r2SCAN": 0.0, "TASK": -0.001}, {"member": "+3% of normal strain", "HSE06": 0.003, "r2SCAN": 0.001, "TASK": 0.0}], "agreement": {"margin": 0.01, "all methods": {"on_each_member's_sign": {"agree": 0, "disagree": 0, "too_close_to_tell": 3}, "on_each_pair's_order": {"agree": 0, "disagree": 0, "too_close_to_tell": 3}}, "r2SCAN against HSE06": {"on_each_member's_sign": {"agree": 0, "disagree": 0, "too_close_to_tell": 3}, "on_each_pair's_order": {"agree": 0, "disagree": 0, "too_close_to_tell": 3}, "mean_difference": 0.007, "mean_absolute_difference_as_percent_of_the_mean_size": null, "mean_absolute_difference_in_changes_between_members_as_percent_of_their_mean_size": null}, "TASK against HSE06": {"on_each_member's_sign": {"agree": 0, "disagree": 0, "too_close_to_tell": 3}, "on_each_pair's_order": {"agree": 0, "disagree": 0, "too_close_to_tell": 3}, "mean_difference": 0.029, "mean_absolute_difference_as_percent_of_the_mean_size": null, "mean_absolute_difference_in_changes_between_members_as_percent_of_their_mean_size": null}}}]}